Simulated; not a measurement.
{"material": "amorphous Ge₂₅Si₈Se₅₃Te₁₄", "nominal_atomic_percent": {"Ge": 25.0, "Se": 53.0, "Si": 8.0, "Te": 14.0}, "how_its_cells_were_made": "A learned potential (a NEP) cooled 6 melts of about 100 atoms (starting temperature 1200 K) at 0.7 K/ps, under 0.3 GPa, and another, PET-MAD, annealed them. VASP, in r²SCAN+rVV10 without spin, then relaxed each glass's atoms and volume at 0 K. The melts were cooled under a load, which was chosen to bring six trial glasses near their measured densities. So fast a quench leaves more disorder than a real glass has, and the composition may really crystallise or unmix.", "cells": 6, "density": {"method": "The volume that VASP's r²SCAN+rVV10 gave after the learned potential's quench.", "known_error": "It was about 4% under the measured density in 32 chalcogenide glasses and films.", "g_per_cm3": 4.29}, "thermal_conductivity": {"method": "Calculated by the harmonic theory of Allen and Feldman, in r²SCAN+rVV10 without spin, by our plane-wave PAW DFT code. That relaxed each cell's atoms again at its volume, to 0.003 eV/Å, and found its force constants by perturbation theory, at 300 eV and Γ. They were interpolated to 4×4×4 wavevectors, with the long-ranged forces of the Born charges. Those forces are left out in cell 3, where the filled and empty levels at that k-point, which may be a defect's, lie within 0.5 eV, and the levels there are smeared by 0.05 eV. A mode's diffusivity sums its couplings to the others by the heat flux, and we gave that sum's delta function a Gaussian's standard deviation of 0.4 to 0.41 meV, which is four spacings of the lower half of the modes. The modes have Bose–Einstein statistics, and the structure is frozen at every temperature. Anharmonicity, the long free paths of sound waves, any electrons' heat and a film's interfaces are left out.", "known_error": "It usually reads low, and it failed its check on changes. For about 35 chalcogenide glasses and films at room temperature, it gave a median of about 0.75 of the measured value, and 0.6 to 1.15 for eight in ten. Most bulk selenides read about 0.7, as did Ge₂Sb₂Te₅, the best-measured film, while one laboratory's films and two Te-rich glasses mostly read high. It followed the changes among bulk Ge–Ga–Se glasses, but among like tellurides it did worse than assuming none. Other temperatures are unchecked, and many such glasses soften or crystallise below 600 K.", "numerical_tests": "In tests on about ten chalcogenide cells, another k-point moved the value at 300 K by up to 4%, and the recommended 500 eV by about 1% at most. Leaving out the Born charges' forces lowered it by 2 to 6%. VASP's force constants, with our own sum, gave 7% more in one cell. Twice the atoms moved GeSe₂'s by −1 ± 3%.", "at_300_k_w_per_m_k": 0.142, "its_standard_error_over_the_cells": 0.003, "by_cell_at_300_k_w_per_m_k": {"1": 0.146, "2": 0.147, "3": 0.145, "4": 0.131, "5": 0.133, "6": 0.152}, "thermal_diffusivity_at_300_k_mm2_per_s": 0.114, "by_temperature_w_per_m_k": {"100 K": 0.129, "150 K": 0.136, "200 K": 0.14, "250 K": 0.141, "300 K": 0.142, "400 K": 0.143, "500 K": 0.144, "600 K": 0.144}}, "minimum_thermal_conductivity": {"method": "Cahill and Pohl's formula, for comparison, with the speeds of sound from Voigt's averages of VASP's r²SCAN+rVV10 elastic constants. For those a learned potential proposed how the ions follow a strain.", "known_error": "It reads high. For about 35 chalcogenides, the value at 300 K was a median 1.3 times the measured one, and 1.1 to 2.1 for eight in ten. Such cells' Young's moduli average about 14% under the measured ones, so the speeds are probably a little low.", "longitudinal_and_transverse_speeds_km_per_s": [2.32, 1.31], "at_300_k_w_per_m_k": 0.27, "at_high_temperature_w_per_m_k": 0.28}, "thermodynamics": {"method": "Our harmonic sums over the same r²SCAN+rVV10 modes of our DFT code, at constant volume.", "known_error": "They weren't checked against measurements. They leave out anharmonicity, expansion, the glass transition and the configurational entropy.", "heat_capacity_j_per_g_k": {"100 K": 0.207, "150 K": 0.248, "200 K": 0.27, "250 K": 0.283, "300 K": 0.291, "400 K": 0.299, "500 K": 0.303, "600 K": 0.306}, "vibrational_entropy_at_300_k_j_per_k_and_mole_of_atoms": 39.7, "zero_point_energy_mev_per_atom": 29.7}, "vibrations": {"method": "Our sums over the same harmonic r²SCAN+rVV10 modes and Allen–Feldman diffusivities of our DFT code, with the cells pooled. A participation ratio is 1 where all atoms share a mode's energy equally.", "known_error": "They weren't checked against measurements. In four cells of various glasses, VASP's wavenumbers agreed within about 5 cm⁻¹ (root mean square). So small a cell describes the lowest band poorly, and overstates a localised mode's participation ratio.", "columns": ["per cent of the modes", "their mean diffusivity in mm²/s", "per cent of the conductivity at 300 K", "their mean participation ratio at Γ", "per cent of the infrared intensity at Γ, by the Born charges of cells 1, 2, 4, 5 and 6"], "by_wavenumber_per_cm": {"0 to 50": [14.9, 0.316, 44.1, 0.39, 1.3], "50 to 100": [26.7, 0.158, 39.2, 0.42, 4.5], "100 to 150": [14.3, 0.07, 9.2, 0.31, 4.6], "150 to 200": [10.1, 0.021, 1.9, 0.14, 7.1], "200 to 250": [11.5, 0.019, 1.9, 0.11, 20.3], "250 to 300": [11.9, 0.028, 2.7, 0.11, 22.9], "300 to 350": [3.2, 0.014, 0.3, 0.07, 4.5], "350 to 400": [2.0, 0.011, 0.2, 0.03, 10.8], "400 to 450": [3.5, 0.015, 0.3, 0.03, 17.6], "450 to 500": [1.9, 0.007, 0.1, 0.03, 6.5]}}, "dielectric_response": {"method": "Perturbation theory in r²SCAN+rVV10 by our DFT code, on one shifted k-point, with the ions' part from the harmonic modes at Γ. One soft mode can dominate that part in a cell, so these are medians over cells 1, 2, 4, 5 and 6.", "known_error": "These weren't checked against measurements, and defect levels in a quenched cell's gap can inflate them. In 99 chalcogenide cells the electronic constant was a median 6% above that of a method in VASP, and the static one 9%. In cells 1, 4 and 6, the program warned that the k-points may be too few for this response.", "electronic_dielectric_constant": 7.47, "static_dielectric_constant": 11.1, "mean_born_charges_e": {"Ge": 2.3, "Se": -1.35, "Si": 2.39, "Te": -0.4}}, "run_times": ["r²SCAN+rVV10 relaxation, perturbation theory with a field and Allen–Feldman sums in our DFT code, 5 runs (100 atoms): 1,015 to 1,206 s each on 16 vCPUs (AMD EPYC).", "r²SCAN+rVV10 relaxation, perturbation theory and Allen–Feldman sums in our DFT code (100 atoms): 928 s on 16 vCPUs (AMD EPYC)."]}